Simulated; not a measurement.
{"formula": "Ag5Ga", "space_group": "C2/m", "property": "optical response and colour of a metal", "method": {"name": "r²SCAN", "program": "dft", "known_error": "In our tests on 21 metals, its reflectance near 633 nm missed the measured one by 4 percentage points in the median, but by 19 to 28 in copper, TiN and AuAl₂, and in an earlier test by 38 in VN."}, "notes": ["The spectrum is that of independent particles, without local fields or spin–orbit coupling. The free electrons' damping isn't calculated, but taken as 0.1 eV. The transitions between bands are smeared by 0.1 eV, and their lifetimes, which would smooth peaks and dips, are left out.", "A reflectance is a flat surface's at normal incidence, and the colour is that of its mirror reflection in daylight. They and ε are means over polarisations. The film is free-standing and has that mean ε, and the sunlight is AM1.5G. The sphere is far smaller than the wavelength, and a value for a range is a mean over photon energy.", "r²SCAN puts the filled d bands of Ag too high, so any transitions from them begin too low, in a true metal by some tenths of an eV.", "The lowest plasmon is taken as the first energy at which ε₁ rises through zero with an ε₂ under 2, or under 5 if that zero is sharp."], "structure": {"cell": {"a": 5.015, "b": 8.666, "c": 5.005, "beta": 109.77}, "sites": [["Ag", "2a", 0, 0, 0], ["Ag", "4g", 0, 0.3361, 0], ["Ag", "4h", 0, 0.167, 0.5], ["Ga", "2d", 0, 0.5, 0.5]], "relaxed_in": "r²SCAN", "starting_structure": "a calculated one from the Alexandria database"}, "values": {"unscreened_plasma_energy_of_free_electrons_eV": 7.72, "least_unscreened_plasma_energy_over_polarisations_eV": 7.48, "polarisation_of_plasmon_and_onset": "none, as they are those of the mean ε", "lowest_plasmon_eV": null, "interband_onset_eV": null, "reflectance_percent": {"450 nm": 71, "550 nm": 77, "633 nm": 83, "650 nm": 84}, "permittivity_at_633_nm": {"ε1": -18, "ε2": 8.8}, "interband_ε2": {"0.5 eV": 51, "0.75 eV": 43, "1 eV": 36, "1.25 eV": 22, "1.5 eV": 13, "2 eV": 7.8, "3 eV": 4.6, "5 eV": 3.6}, "plasmonic_quality_−ε1/ε2_at_633_nm": 2.0, "colour_CIELAB": {"L*": 91, "a*": 2, "b*": 6, "C*": 6}, "sunlight_absorbed_by_an_opaque_piece_percent": 18, "daylight_through_a_10_nm_film_percent": 36, "width_of_hyperbolic_range_eV": 0.0, "absorption_of_a_small_sphere_in_water_um2_per_um3": {"400 to 700 nm": 22, "700 to 1350 nm": 1.8}, "mean_interband_ε2_from_800_to_2500_nm": 31}, "ground_state": {"method": "r²SCAN", "program": "dft", "energy_above_hull_meV_per_atom": 15, "magnetic_order": "none"}, "notes_on_the_results": {"notes": ["The free electrons' plasma energy is 7.72 eV (8.1 at 10° from c, 7.6 nearly perpendicular to the bc plane and 7.5 along b). The mean ε₁ first rises through zero at 7.70 eV, but with an ε₂ of 2.3 that is too damped to count as a plasmon. With such a loss a zero counts only if its width is under a fifth of its energy, and this one's width is more than that energy. The mean ε has no plasmon up to 23 eV.", "The mean ε₂ of the transitions between bands is already over 1 at 0.3 eV, the lowest energy that is looked at, so no onset is given.", "At 633 nm, depending on the polarisation, the reflectance runs from 81 to 84%, a contrast of 3 points.", "The absorption of a small sphere of it in water has no strong, clear peak between 0.5 and 5 eV, but rises to 112 μm² per μm³ by 5 eV. The sphere's plasmon needs ε₁ near −3.5 and a small ε₂.", "From 7.49 eV to 7.85 eV, ε₁ is negative for one polarisation and positive for another. But to count as hyperbolic it has to be larger in size than ε₂ in both, and no such range is 0.05 eV wide. Within that stretch it comes nearest at 7.73 eV, where ε is −0.07 + 2.2i at 33° from c and 0.07 + 2.3i along b."]}, "run_times": {"this_property": ["r²SCAN single point with independent-particle optics (6 atoms, 576 k-points, 144-point k-mesh for the optics, 87 bands, k·p interpolation between the k-points): 62 s on 4 vCPUs (AMD EPYC)."]}}